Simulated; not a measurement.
{"material": "hydrogenated amorphous silicon, with 10% H", "defect": "holes trapped by the film itself", "method": "These results are calculated by density functional theory, in the hybrid HSE06 unless a key names another functional. The film is modelled by 6 periodic cells, with no surface, which were chosen from 20 for a low energy, a wide gap and few dangling bonds. First learned NEP potentials quenched them from the melt at about 20 K/ps and a chosen density, with springs against gas molecules, and the learned PET-MAD-S 1.6 annealed those. r²SCAN then aged each by keeping whichever of over 100 local disturbances lowered it, and r²SCAN+rVV10 relaxed it to zero stress. Plain r²SCAN then relaxed its atoms once more. Each site is one cell, with the deepest trap that was found in it at each charge. A plane-wave PAW code relaxed each charge at fixed volume and spin, first in r²SCAN (500 eV) from distorted starts and from the neighbouring charges' structures, and then in HSE06 (450 eV) from the best of those, at Γ. Spin–orbit coupling and zero-point motion are left out. Charged cells have Kumagai and Oba's correction, and vertical levels that of Gake et al., both in our own code, with the film's dielectric constants from perturbation theory in r²SCAN, at Γ in one to three of its cells.", "known_error": "The cell's size and the search weren't tested for this film. In oxides and nitrides each moved a site's level in HSE06 by about 0.2 eV. Three of its six cells have a three-fold Si of their own, and HSE06 gaps about 0.35 eV narrower. A state with no unpaired electron may hold its pair away from any added defect.", "check_against_measurements": "Only one quantity was checked in this film. In HSE06, the U of the dangling bond that an H vacancy leaves was 0.15 eV, with a standard deviation of 0.24 over four sites, against about 0.3 from spin resonance.", "definitions": "A level is the Fermi level at which two relaxed charges are equal in energy, whatever barrier lies between them. A vertical level keeps the atoms of its first charge, and has no attraction between electron and hole. Each method's edges are its own highest filled and lowest empty levels of the same cell with nothing added. They can be tail states, and they and the film's own traps can lie on the miscoordinated atoms that a fast quench leaves. U is the level at which a charge gains an electron less that at which it loses one. A carrier counts as spread if under about half of it lies in a sphere of 15 atoms' volume. So small a cell can't hold a shallow, hydrogen-like state. A state with no unpaired electron is spin-restricted. Each method has its own state of each charge, which is the lowest that it found, except that one with a spread carrier has to be 0.7 eV lower to count. Charges that weren't tried can be lower, as the film itself can trap further carriers. A bond is any contact within 0.45 Å of the covalent radii's sum that no third atom bridges at over 80°. An atom's spin or share is that in its Voronoi cell.", "charges_tried": ["+1", "0"], "charges_left_out_as_too_large_for_the_cell": ["+2"], "site": "3 of 6", "the_host_cells_atoms_by_number_of_bonds_in_r2scan": {"H": {"1": 12}, "Si": {"4": 108}}, "structure_before_relaxing_made_from_the_r2scan_host": {"lattice_angstrom": [[13.092, -0.107, 0.419], [-0.102, 13.151, -0.195], [0.42, -0.197, 13.669]], "positions_angstrom": {"H1": [7.37, 0.28, 14.15], "H2": [7.08, 10.82, 10.46], "H3": [4.53, 6.24, 8.79], "H4": [6.27, 8.94, 11.73], "H5": [3.69, 0.31, 10.51], "H6": [7.5, 12.5, 8.86], "H7": [2.49, 1.57, 0.04], "H8": [5.44, 0.94, 9.46], "H9": [5.31, 12.03, 9.35], "H10": [3.53, 3.29, 0.31], "H11": [2.02, 3.11, 12.5], "H12": [5.24, 0.09, 12.86], "Si13": [9.2, 2.67, 0.45], "Si14": [9.22, 7.9, 8.12], "Si15": [5.85, 9.51, 3.72], "Si16": [3.62, 3.56, 8.91], "Si17": [6.36, 6.11, 5.45], "Si18": [1.07, 11.86, 9.48], "Si19": [5.05, 0.14, 4.82], "Si20": [4.52, 8.5, 0.64], "Si21": [11.64, 3.73, 10.83], "Si22": [10.84, 5.83, 13.59], "Si23": [9.3, 12.93, 11.33], "Si24": [1.98, 12.8, 6.16], "Si25": [3.31, 0.64, 3.17], "Si26": [3.12, 4.89, 7.03], "Si27": [6.84, 10.6, 1.84], "Si28": [6.11, 6.5, 3.17], "Si29": [12.26, 4.75, 0.59], "Si30": [9.53, 12.3, 1.13], "Si31": [12.66, 8.75, 6.52], "Si32": [11.69, 2.58, 3.74], "Si33": [11.62, 10.87, 7.05], "Si34": [3.86, 3.32, 5.41], "Si35": [4.82, 11.8, 12.43], "Si36": [7.37, 0.67, 4.51], "Si37": [11.56, 1.54, 10.22], "Si38": [4.92, 11.03, 5.27], "Si39": [12.8, 0.67, 14.03], "Si40": [1.67, 2.43, 9.47], "Si41": [4.31, 9.27, 9.75], "Si42": [6.95, 3.21, 7.7], "Si43": [5.16, 1.91, 8.38], "Si44": [1.43, 4.48, 12.39], "Si45": [12.91, 3.35, 6.95], "Si46": [11.78, 12.35, 1.74], "Si47": [8.58, 3.84, 10.55], "Si48": [3.6, 4.35, 1.35], "Si49": [4.95, 10.8, 0.65], "Si50": [9.93, 4.06, 12.43], "Si51": [8.07, 12.18, 2.91], "Si52": [1.91, 0.54, 12.98], "Si53": [12.14, 0.24, 4.07], "Si54": [11.72, 0.04, 12.05], "Si55": [2.09, 5.97, 0.35], "Si56": [10.91, 6.9, 9.48], "Si57": [12.92, 10.21, 1.94], "Si58": [0.6, 3.64, 4.22], "Si59": [4.31, 6.86, 6.4], "Si60": [7.86, 3.88, 1.9], "Si61": [12.3, 11.05, 11.11], "Si62": [8.82, 10.16, 0.56], "Si63": [9.22, 1.57, 9.99], "Si64": [9.26, 10.53, 4.07], "Si65": [0.13, 12.56, 7.48], "Si66": [7.81, 2.95, 4.09], "Si67": [9.67, 10.25, 8.28], "Si68": [1.59, 9.35, 4.98], "Si69": [6.2, 3.82, 5.56], "Si70": [3.1, 11.76, 1.71], "Si71": [11.12, 7.55, 11.88], "Si72": [0.88, 5.22, 7.79], "Si73": [13.08, 1.56, 8.45], "Si74": [8.5, 7.1, 5.87], "Si75": [3.05, 7.82, 13.1], "Si76": [1.41, 9.53, 13.22], "Si77": [9.28, 5.8, 2.05], "Si78": [3.33, 7.42, 10.82], "Si79": [7.71, 9.17, 5.17], "Si80": [8.78, 0.35, 13.66], "Si81": [5.61, 11.04, 10.41], "Si82": [5.88, 5.07, 1.33], "Si83": [13.06, 8.96, 11.84], "Si84": [7.33, 7.9, 11.59], "Si85": [11.37, 2.73, 1.39], "Si86": [9.33, 9.08, 12.05], "Si87": [0.19, 6.35, 1.69], "Si88": [13.01, 7.26, 8.4], "Si89": [4.5, 5.42, 10.06], "Si90": [8.79, 0.04, 6.31], "Si91": [10.01, 10.77, 10.53], "Si92": [1.46, 10.79, 3.12], "Si93": [10.63, 12.04, 5.26], "Si94": [8.98, 1.9, 7.72], "Si95": [1.35, 8.28, 9.61], "Si96": [10.29, 4.69, 9.17], "Si97": [0.79, 6.0, 3.95], "Si98": [9.67, 8.93, 2.33], "Si99": [7.25, 7.24, 9.24], "Si100": [2.83, 3.04, 3.3], "Si101": [3.89, 1.22, 6.52], "Si102": [6.42, 10.16, 6.84], "Si103": [5.46, 8.32, 7.99], "Si104": [9.93, 3.73, 4.88], "Si105": [2.75, 7.37, 4.55], "Si106": [11.91, 8.21, 2.61], "Si107": [2.87, 10.67, 6.37], "Si108": [6.8, 6.92, 13.76], "Si109": [2.47, 10.16, 8.68], "Si110": [4.32, 7.94, 2.92], "Si111": [11.99, 7.28, 4.79], "Si112": [6.81, 4.91, 9.47], "Si113": [2.23, 0.55, 10.7], "Si114": [7.91, 11.67, 7.71], "Si115": [2.61, 11.56, 13.19], "Si116": [1.21, 12.97, 3.98], "Si117": [7.8, 7.55, 1.97], "Si118": [10.55, 3.54, 7.12], "Si119": [0.75, 4.46, 10.13], "Si120": [10.01, 6.0, 4.35]}}, "gap_in_hse06_ev": 1.63, "gap_in_r2scan_ev": 1.26, "levels": [{"charges": "+1/0", "above_valence_edge_in_hse06_ev": 0.11, "below_conduction_edge_in_hse06_ev": 1.52, "above_valence_edge_in_r2scan_ev": -0.02}], "vertical_levels": [{"from_charge": "+1", "to_charge": "0", "above_valence_edge_in_hse06_ev": 0.31, "below_conduction_edge_in_hse06_ev": 1.31}], "states_in_hse06": [{"charge": "+1", "unpaired_electrons": 1, "carriers": "bound", "lowest_of_the_charges_tried_at_fermi_levels": "below 0.11 eV", "correction_included_in_hse06_ev": 0.11, "atoms_with_most_spin": [{"atom": "Si63", "spin": 0.14, "bonds": "Si at 2.31, Si at 2.35, Si at 2.41, Si at 2.42 Å"}, {"atom": "Si54", "spin": 0.13, "bonds": "Si at 2.33, Si at 2.35, Si at 2.37, Si at 2.43 Å"}, {"atom": "Si37", "spin": 0.12, "bonds": "Si at 2.31, Si at 2.35, Si at 2.37, Si at 2.42 Å"}], "unpaired_electrons_tried_in_either_method": [1], "starts": {"HSE06": 6, "r²SCAN": 6}, "largest_force_ev_per_angstrom": 0.019, "relaxed_positions_of_atoms_that_moved_over_0.15_angstrom": {"H1": [7.47, 0.18, 13.82], "Si23": [9.44, 12.96, 11.18], "Si80": [8.93, 0.34, 13.54]}}, {"charge": "0", "unpaired_electrons": 0, "lowest_of_the_charges_tried_at_fermi_levels": "above 0.11 eV", "unpaired_electrons_tried_in_either_method": [0], "starts": {"HSE06": 1, "r²SCAN": 2}, "largest_force_ev_per_angstrom": 0.036}], "converged_relaxations_on_16_vcpus": {"HSE06": {"count": 7, "median_seconds": 181, "longest_seconds": 226}, "r²SCAN": {"count": 8, "median_seconds": 37, "longest_seconds": 41}}}